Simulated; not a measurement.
{"step": "NO* → N* + O*", "face": "NiSi₂(111)", "about": "Part of a network of reactions for the thermal atomic layer deposition of NiSi2 on itself. The slab was cut from the crystal at rev-vdW-DF2's lattice (a = 5.437 Å), and is 10.9 Å thick, with its lowest 50% of atoms held and Si outermost. In rev-vdW-DF2 it had the lowest surface energy of 18 endings of 9 low-index faces that aren't polar, each in its smallest cell, at chemical potentials midway between those of the film's equilibria with its two neighbouring solids. In rev-vdW-DF2's tests of this slab with Cl, CO and an adatom, a finer k-mesh than the energies' moved an energy of adsorption by up to 0.02 eV (2.5%), a wider cell (where the site was the same) by 0.009 eV (1.1%), and more held layers by 0.01 eV (1.2%), where the percentages are of those energies' mean size.", "method": "Plane-wave PAW DFT in our DFT code. rev-vdW-DF2 made the structures and vibrations, from starts that learned potentials proposed, and r²SCAN+rVV10, optB88-vdW and RPBE are single points on those structures. optB88-vdW is close kin to rev-vdW-DF2, so their agreement shows little, and RPBE has no dispersion, so it binds large fragments too weakly. A star marks what is adsorbed. Each fragment is alone in its cell on a clean face, where a film that grows is crowded and rough. Energies are electronic, with no zero-point energy unless they say so. The slab is Ni36Si72, with its lowest 54 atoms held, in a cell of 1.15 nm² by 25 Å, with a dipole correction. Its k-mesh is 2×2 shifted for structures and 3×3 shifted for energies, which are extrapolated from a Gaussian smearing of 0.2 eV. Each energy had a search for lower electronic states. rev-vdW-DF2's also tested for a magnet, and the other methods have spin only where it found one. Wavenumbers are with the slab held still, so by the reduced mass the stretch of a bond to one of its atoms is too low, by up to about half where that atom is much the lighter. Reactants and products are each at their lowest found, and apart, from runs that aren't among those timed here. Atoms count as bonded within 1.22 times the sum of their covalent radii plus 0.1 Å, and hollows of different stacking aren't told apart.", "search": "The learned potential PET-MAD began 18 scans and 40 guesses with the bonds half made, and refined the lowest, which it also tried at 24 other places. Another learned potential climbed from 32 copies of the lowest tops. DFT tried 1 of the lowest paths, and a lower one may exist. Moves between sites and conformers are taken to be faster than the step. One calculator jumped between all these structures, which is the likely cause of any warning on its trajectory's energy.", "known_errors": ["Against 15 barriers of small molecules on Ru, Rh, Ir and NiAl, derived from measurements (three are those of functionals that match molecular beams, one of them RPBE), the mean absolute error was 0.41 eV (46% of the mean size) in rev-vdW-DF2, 0.50 (55%) in r²SCAN+rVV10, 0.35 (39%) in optB88-vdW and 0.16 (18%) in RPBE. On average rev-vdW-DF2 put the 7 from the gas 0.56 eV (77%) too low, the 5 splittings on the surface 0.29 eV (31%) too low and the 3 recombinations 0.28 eV (22%) too high. In rev-vdW-DF2, 29 differences between them of over 0.2 eV (0.87 on average) were 58% off, and 86% had the right sign. So rev-vdW-DF2 missed our pass mark (0.2 eV and 25%, with differences under 50% off and 85% right in sign). RPBE met it. Trends between faces are barely tested. No measured case had a halogen, a precursor or a large ligand, or was on Mo or a silicide.", "A random 162 steps were searched again on PET-MAD alone, about three times as hard and from another seed. In rev-vdW-DF2 its top was over 0.1 eV lower (about 14% of a typical barrier) in 24, and that much higher in 11. Only 10 of the lower ones were converged saddles that lead to the products, and those were at most 0.5 eV lower.", "As a test of the program alone, VASP made r²SCAN+rVV10 single points on the same structures for 1099 steps of smaller fragments without spin. Its barriers differed from our DFT code's by a mean 0.004 eV (0.6% of their mean size), and by at most 0.03."], "outcome": "The top is a saddle that was converged on DFT's forces, with a negative curvature along its mode. DFT relaxations from its two sides gave the structures before and after it. Those could stop at 0.05 eV/Å, so either may be a shelf and no true minimum.", "top_above_the_reactants_eV": {"rev-vdW-DF2": 0.35, "r²SCAN+rVV10": 0.4, "optB88-vdW": 0.35, "RPBE": 0.37, "range": "0.05 eV, 14% of their mean size (0.05 eV without RPBE)"}, "reaction_energy_eV": {"rev-vdW-DF2": -1.26, "r²SCAN+rVV10": -1.3, "optB88-vdW": -1.36, "RPBE": -1.35, "range": "0.10 eV, 8% of their mean size (0.10 eV without RPBE)", "signs": "agree"}, "rates": {"about": "By transition-state theory, at kT/h over the highest in free energy of the top and the two sides, with no tunnelling, diffusion or count of equivalent paths. Where two fragments meet, a constant is per site, and is to be multiplied by both coverages. The adsorbate's atoms vibrate harmonically on a rigid slab, with imaginary modes and those under 50 cm⁻¹ raised to that, which understates the entropy of what is loosely bound.", "°C": [200, 300, 400], "forward": {"rev-vdW-DF2_zero_point_change_to_the_top_eV": -0.06, "rev-vdW-DF2_prefactor_over_the_top_at_300_°C_per_s": "1.8e+13", "log10_rate_constant_per_s": {"rev-vdW-DF2": [10.1, 10.7, 11.1], "r²SCAN+rVV10": [9.6, 10.3, 10.8], "optB88-vdW": [10.0, 10.7, 11.1], "RPBE": [9.8, 10.5, 11.0], "range": [0.5, 0.4, 0.3], "range_without_RPBE": [0.5, 0.4, 0.3]}}, "backward": {"rev-vdW-DF2_zero_point_change_to_the_top_eV": -0.03, "rev-vdW-DF2_prefactor_over_the_top_at_300_°C_per_s": "2.8e+12", "log10_rate_constant_per_s": {"rev-vdW-DF2": [-4.3, -1.4, 0.7], "r²SCAN+rVV10": [-5.2, -2.1, 0.1], "optB88-vdW": [-5.5, -2.3, -0.1], "RPBE": [-5.6, -2.4, -0.2], "range": [1.3, 1.0, 0.9], "range_without_RPBE": [1.2, 0.9, 0.8]}}}, "in_rev-vdW-DF2": {"apart": {"NO*": "N to 2 Si; O to 1 Si", "N*": "N to 1 Ni and 2 Si", "O*": "O to 1 Si"}, "along_the_path": {"before": {"eV_against_the_top_on_the_structures_mesh": -0.25, "parting_N1–O2_Å": 1.48, "bonded": "N to 1 Ni and 2 Si; O to 1 Si"}, "top": {"eV_against_the_top_on_the_structures_mesh": 0.0, "parting_N1–O2_Å": 1.8, "bonded": "N to 1 Ni and 2 Si; O to 1 Si"}, "after": {"eV_against_the_top_on_the_structures_mesh": -1.39, "parting_N1–O2_Å": 3.31, "bonded": "N to 1 Ni and 2 Si; O to 1 Si"}}, "at_the_top": {"bonds_to_the_slab_Å": {"N1–Si(s)": [1.9, 1.9], "N1–Ni(s)": [2.0], "O2–Si(s)": [1.67]}, "bader_charge_e": -2.3, "bader_charges_e": {"N1": -1.25, "O2": -1.04}, "work_function_eV": {"clean": 4.74, "with_it": 5.08}, "d_band_centre_of_the_bonded_atoms_when_clean_eV": -2.67, "largest_move_of_a_slab_atom_Å": 0.36, "wavenumbers_cm-1": "569i 155 233 422 448 621", "structure_Å": "N1 0.00 0.00 0.86; O2 1.47 -0.85 1.45; Ni(s) 0.39 -0.23 -1.09; Si(s) -1.36 -1.14 0.20; Si(s) 0.31 1.75 0.20; Si(s) 2.24 -1.29 0.04"}}, "notes_on_the_results": {"doubts": ["NO* moves an atom of the slab by 0.84 Å, so it doesn't simply lie on the face as that was cut."]}, "run_times": ["a search for a fragment's poses with the learned potential PET-MAD (110 atoms): 508 s on 16 vCPUs (AMD EPYC).", "a search for a step's saddles with the learned potential PET-MAD (110 atoms): 1,536 s on 16 vCPUs (AMD EPYC).", "rev-vdW-DF2 search for a saddle and its ends in our DFT code, with the learned potential PET-MAD choosing the steps (110 atoms): 285 s on 16 vCPUs (AMD EPYC).", "rev-vdW-DF2 relaxation of a slab in our DFT code (108 atoms): 33 s on 16 vCPUs (AMD EPYC).", "rev-vdW-DF2 single point on a slab in our DFT code, with a search for lower electronic states, 3 runs (108 to 110 atoms): 17 to 334 s each on 16 vCPUs (AMD EPYC).", "r²SCAN+rVV10 single point on a slab in our DFT code, with a search for lower electronic states, 2 runs (108 to 110 atoms): 141 to 179 s each on 16 vCPUs (AMD EPYC).", "optB88-vdW single point on a slab in our DFT code, with a search for lower electronic states, 2 runs (108 to 110 atoms): 29 to 38 s each on 16 vCPUs (AMD EPYC).", "RPBE single point on a slab in our DFT code, with a search for lower electronic states, 2 runs (108 to 110 atoms): 32 to 36 s each on 16 vCPUs (AMD EPYC).", "searches for saddles and their ends with a learned potential, and not DFT (110 atoms): 18 s on one shared H100.", "rev-vdW-DF2 force constants of an adsorbate by finite differences in our DFT code (110 atoms): 283 s on 16 vCPUs (AMD EPYC)."]}